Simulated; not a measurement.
{"formula": "Pb2YSbO6", "space_group": "Fm-3m", "property": "relaxed structure and formation energy", "method": {"name": "r²SCAN", "program": "dft", "known_error": "On oxides and halides in our tests, it missed measured formation enthalpies by 0.07 eV per atom and volumes by 1% on average. Its competing phases and elements may have used any of our builds. Put on one zero, their energies agreed within 0.13 meV per atom in nine of ten, but about one magnetic run in fifty ended in another state."}, "notes": ["A learned potential took the relaxation's first steps, and DFT finished it. No distortion of lower symmetry was looked for, except any that an order of spins or orbitals brings, so the crystal may be unstable against one.", "The values with spin–orbit coupling rest on a further run, with no atom moved. All the others leave it out. In our tests on four compounds of Pb, formation energies lay 0.12 eV per atom below measured enthalpies on average without the coupling, and 0.03 below with it.", "The hull is built from a list of measured and predicted phases of these elements, in the same method. Most of those were relaxed by a learned potential and then loosely by DFT, which in a few left the potential's cell as it was.", "In our tests the cohesive energies of 22 transition metals missed by 0.4 eV per atom on average, and a compound carries its elements' errors in proportion.", "Without spin–orbit coupling, which lowers free atoms of Tl, Pb, Bi and Po, the cohesive energy is too high.", "The formation energy is relative to fcc Pb, hcp Y (ferromagnetic in r²SCAN, unlike the real metal; the moments lower that metal by about 40 meV per Y atom), rhombohedral Sb and O₂ molecules.", "The gap in r²SCAN is typically 20 to 30% too narrow, by our tests.", "With spin–orbit coupling a gap in r²SCAN is usually too narrow, so it needn't be nearer the real one than the gap without."], "structure": {"cell": {"a": 8.333}, "sites": [["Pb", "8c", 0.25, 0.25, 0.25], ["Y", "4a", 0, 0, 0], ["Sb", "4b", 0.5, 0.5, 0.5], ["O", "24e", 0.2637, 0, 0]], "relaxed_in": "r²SCAN", "before_relaxation": {"source": "a calculated one from the Materials Cloud three-dimensional crystals database, as copied in the data set Massive Atomic Diversity", "space_group": "Fm-3m", "cell": {"a": 8.314}, "sites": [["Pb", "8c", 0.25, 0.25, 0.25], ["Y", "4a", 0, 0, 0], ["Sb", "4b", 0.5, 0.5, 0.5], ["O", "24e", 0.2622, 0, 0]]}}, "values": {"formation_energy_eV_per_atom": -2.014, "energy_above_hull_meV_per_atom": 66, "cohesive_energy_eV_per_atom": 4.95, "band_gap_eV": 2.92, "gap_is_direct": true, "least_direct_gap_eV": 2.92, "density_g_per_cm3": 8.28, "volume_Å3_per_atom": 14.47, "magnetic_order": "none", "formation_energy_with_spin_orbit_eV_per_atom": -1.942, "band_gap_with_spin_orbit_eV": 2.55, "least_direct_gap_with_spin_orbit_eV": 2.55, "dimensions_of_bonding": 3, "is_polar": false, "nearest_neighbours_Å": {"Sb–O": 1.97, "Y–O": 2.2, "Pb–O": 2.95}, "neighbours": {"Pb": "12 O at 2.95 Å [PbO₁₂ cuboctahedron]", "Y": "6 O at 2.20 Å [YO₆ octahedron]", "Sb": "6 O at 1.97 Å [SbO₆ octahedron]", "O": "1 Sb at 1.97 Å, 1 Y at 2.20 Å and 4 Pb at 2.95 Å"}, "shortest_distances_of_other_pairs_Å": {"Pb–Y": 3.61, "Pb–Sb": 3.61}, "lowest_mixture_of_other_formulas": [{"formula": "Pb14Sb10O39", "space_group": "Amm2", "share_of_atoms": 0.42, "formation_energy_eV_per_atom": -1.483, "structure_is_by_analogy": true}, {"formula": "Y3SbO7", "space_group": "Cmcm", "share_of_atoms": 0.367, "formation_energy_eV_per_atom": -3.247, "structure_is_from": "the Materials Project"}, {"formula": "PbO", "space_group": "P4/nmm", "share_of_atoms": 0.213, "formation_energy_eV_per_atom": -1.248, "structure_is_from": "the Materials Project"}], "energy_above_that_mixture_meV_per_atom": 66}, "measured": ["Measured on YSbPb2O6 (C2/c): volume 14.33 Å³/atom (300 K, diffraction)."], "notes_on_the_results": {"notes": ["Through its 12 O, Pb shares faces with 6 Pb, 4 Y and 4 Sb, and corners with 12 Pb. Through its 6 O, Y shares faces with 8 Pb, and corners with 6 Sb. Through its 6 O, Sb shares faces with 8 Pb, and corners with 6 Y.", "Another structure of this formula, a measured one (COD 4338415) in space group C2/c, lies 54 meV per atom below the crystal. That structure has a formation energy of −2.068 eV per atom and 14.5 Å³ per atom, and is listed with 20 atoms in its primitive cell. On its own mesh of k-points, that structure's gap is 3.3 eV in r²SCAN.", "No moments survive from a start with parallel spins.", "The band gap is direct, at X."]}, "run_times": {"relaxation_and_ground_state": ["r²SCAN single point, 3 runs (10 atoms): from 3 s (4×4×4 k-mesh) to 4 s (7×7×7 k-mesh) on 4 vCPUs (AMD EPYC 9R45), summing to 11 s.", "r²SCAN relaxation (10 atoms, 4×4×4 k-mesh, 4 steps): 20 s on 4 vCPUs (AMD EPYC 7R43).", "r²SCAN single point with band energies, 3 runs (10 atoms, 4×4×4 k-mesh): from 5 s (bands at 6 k-points) to 10 s (bands at 33 k-points) on 4 vCPUs (Intel Xeon), summing to 23 s.", "r²SCAN+SOC single point with band energies (10 atoms, 4×4×4 k-mesh, bands at 7 k-points): 6 s on 4 vCPUs (AMD EPYC 9R45).", "r²SCAN+SOC single point with band energies (10 atoms, 4×4×4 k-mesh, with a search for the band edges over many further k-points): 5 s on 16 vCPUs (AMD EPYC).", "Together these used 5.3 vCPU-minutes."]}}